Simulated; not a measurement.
{"formula": "GePO3F", "space_group": "P2_1/c", "property": "large polarons", "method": {"name": "r²SCAN+rVV10, by Fröhlich's model and Feynman's solution of it, from the band masses, the Born charges and the vibrations at Γ, with the response to a field in r²SCAN", "program": "dft", "known_error": "In our tests on six simple semiconductors and halides, the electrons' coupling lay within 20% of the value that follows from measurements in five (listed by Devreese, arXiv:cond-mat/0004497) and was half of it in CuCl (whose measured phonon we took from memory), and holes, edges of d or f bands and compounds of Pb, Bi or Po weren't tested."}, "notes": ["Masses are in electron masses, at the polar phonons' energy from each band edge, and α is the Fröhlich coupling. The model leaves out short-range forces, which can trap a carrier whatever its α.", "Here k is in the reciprocal vectors of the cell that is given.", "The remaining notes are on the crystal's structure and ground state.", "The gap in r²SCAN+rVV10 is typically 20 to 30% too narrow, by our tests."], "structure": {"cell": {"a": 4.5, "b": 12.411, "c": 6.158, "beta": 100.85}, "sites": [["Ge", "4e", -0.0003, 0.133, 0.2981], ["P", "4e", 0.4044, 0.6485, 0.8403], ["O", "4e", 0.2135, 0.7317, 0.6985], ["O", "4e", 0.2344, 0.5812, 0.9838], ["O", "4e", 0.2976, 0.1944, 0.5375], ["F", "4e", 0.4883, 0.5675, 0.6695]], "relaxed_in": "r²SCAN+rVV10", "starting_structure": "a guess, made by putting other elements into another crystal's structure, and relaxing or resizing it with learned potentials"}, "values": {"electron_frohlich_coupling": 2.76, "electron_polaron_binding_meV": 172, "electron_polaron_mass_m_e": 1.5, "hole_frohlich_coupling": 4.81, "hole_polaron_binding_meV": 310, "hole_polaron_mass_m_e": 9.9, "mean_longitudinal_polar_phonon_meV": 60}, "ground_state": {"method": "r²SCAN+rVV10", "program": "dft", "energy_above_hull_meV_per_atom": 0, "magnetic_order": "none"}, "notes_on_the_results": {"notes": ["ε∞ is 2.81 and ε₀ is 6.06, and 1/ε∞ − 1/ε₀, as a mean over directions, is 0.189. The longitudinal polar modes that screen most lie between 26 and 149 meV. One mean stands for them only roughly.", "Electrons, at the zone-boundary point k = (0.5, 0, 0): the conductivity mass is 0.83, and α uses ⟨√m⟩² = 0.81. Summed over the polar modes, α is 2.76, and with a mean phonon of 60 meV the length √(ħ/2mω) is 8.9 Å. The polaron is bound by 172 meV, and its mass is 1.5.", "Holes, at the zone-boundary point k = (0.5, 0, 0): the conductivity mass is 2.5, and α uses ⟨√m⟩² = 2.4. Summed over the polar modes, α is 4.81, and with a mean phonon of 60 meV the length √(ħ/2mω) is 5.1 Å. The polaron is bound by 310 meV, and its mass is 9.9. With the band's anisotropy, the coupling adds to the polaron's mass, to first order, as α = 5.31 would in a round band. By direction and band, the masses run from about 1.6 to 6.6 or more, so one mass stands for them only roughly. So heavy a carrier, with so short a length, may really be a small polaron, which this model doesn't describe. The band is no ellipsoid, and by a rough estimate its warping could change the polaron's mass by a tenth to a fifth.", "Each band within 0.12 eV of an edge is calculated out to 0.4 Å⁻¹ from it, and interpolated smoothly between the calculated directions. The conductivity mass is from the carriers' mean squared speed in those bands, by Boltzmann's weights. Their kT is set to two fifths of the phonons' energy, so that a parabolic band's current would be carried at that energy.", "For the coupling and the range of masses, a band is taken as a parabola in each direction, which understates α and the polaron's mass where it flattens further out. Where it doesn't reach the phonons' energy, the parabola is fitted where it comes nearest to that, and is rough. In the coupling, a split-off band counts by its Boltzmann factor at 300 K, or is left out if it's over 0.04 eV away and flat in some direction. A polaron's mass is the conductivity mass times the factor that Feynman's whole solution gives for the ellipsoid that best fits its band."]}, "run_times": {"this_property": ["r²SCAN+rVV10 finite-difference Γ-point phonons with their ground state (24 atoms, 30 k-points): 2.3 min on 16 vCPUs (AMD EPYC).", "r²SCAN DFPT permittivity and Born charges with their ground state (24 atoms, 30 k-points, further k-points of its own for the field's response): 19 s on 16 vCPUs (AMD EPYC).", "r²SCAN+rVV10 single point with band energies, 4 runs (24 atoms, 30 k-points): from 5 s (bands at 6 k-points) to 19 s (bands at 105 k-points) on 16 vCPUs (AMD EPYC), summing to 39 s.", "Together these used 53 vCPU-minutes."]}}